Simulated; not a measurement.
{"capacitor": "A film of wurtzite GaN (0001), 8 cation planes thick, at the polar bulk's lattice, between Hf-ended HfN(111) electrodes", "model": "It's a periodic stack at 0 K, which starts as one domain with abrupt, coherent interfaces, though the search may move their outermost anions. One slab of the electrode joins the film's top to the next image's bottom, which shorts the capacitor. The cell's area is 8.8 Å², each plane has 1 of the film's cations, and the electrodes are strained onto it. Unless a change is named, the film starts stoichiometric, in whole bilayers. Polarisation is counted from the flat, layered form's, so it points to the metal-polar face.", "method": "Plane-wave PAW DFT in VASP 6.6.1 at 520 eV, with 16 irreducible k-points, Gaussian smearing of 0.15 eV and no spin. For each face the learned potential PET-MAD proposed structures, from a basin-hopping search of the registry and the outermost atoms' places, at one orientation of the electrode. Where it found several low ones, they were ranked by three DFT steps each, in a film of 6 cation planes whose middle was held as in the bulk. The whole stack's atoms and its third cell vector were then relaxed in r²SCAN+rVV10, with PET-MAD proposing the steps. Every other method is a single point on that structure. A barrier is the distance from the Fermi level to the film's band edge, extrapolated to its outermost cations along the straight line of the electrostatic potential at its middle's atoms, whose slope is the field. In a polar (001) fluorite that line is fitted with a tail from each face, which falls to 31% a plane, so its field is the one that the middle would have without the faces' distortions. r²SCAN+rVV10's edges are those of a crystal that repeats the film's middle, on a Γ-centred mesh and without spin–orbit coupling. Each other method's edges are those, moved by its difference from r²SCAN+rVV10 in the bulk. r²SCAN+rVV10, PBEsol, LDA and RPBE, whose gaps are too small, are each self-consistent in the whole stack. The values with HSE06's edges keep r²SCAN+rVV10's potential and Fermi level in the stack. The polarisation is the Berry phase of the crystal that repeats the middle, and the displacement field adds the electrons' response to the film's field, by PBEsol's optical permittivity. A layer's offset is null where it lacks a fifth or more of the bulk's anions. A contact is a pair within 1.2 times the sum of its covalent radii, and isn't a bond where anions lie between two metals.", "known_errors": "These ideal interfaces miss our marks against measured ones, which are rough, oxidised and full of defects. Our 52 barriers with HSE06's edges are a mean of 0.6 eV (28%) off, counting three that we couldn't calculate as wholly wrong, and their changes between electrodes 0.47 eV (94%), with 71% of signs right. In GaN the Fermi level always came out too near the valence band, by up to 1.2 eV. In our own tests, HSE06 in the whole stack differed from its edges alone by a mean of 0.15 eV, and by up to 0.7 (25%). An electrode twice as thick moved two stacks' barriers by up to 0.07 eV (3%), and Quantum ESPRESSO matched VASP's PBEsol barriers to a mean of 0.01 eV (under 1%). The barriers' changes on switching also miss our mark. Eight are a mean of 0.7 eV (130%) from measured ones, which is worse than guessing no change. SrRuO₃'s screening length on BaTiO₃ is 2.1 and 3.4 times two measured ones. An electrode twice as thick moved two stacks' changes by 0.05 eV (14 and 10%). Faces of nearly the same energy can have very different barriers, and the search can miss a lower one. Between HfO₂, Hf₀.₅Zr₀.₅O₂ and ZrO₂ on one electrode, beyond the usual shift between those films, 30% of the barriers differed by over 0.25 eV (14% of their mean), and the worst by 2.5 eV, which can reverse the change on switching. So such a difference may come from the face that was found, and not from the film or electrode.", "numerical_checks": "The relaxation took 6 DFT points, and left a largest force of 0.024 eV/Å. A single point with spin ended with no moment over 0.05 µB. A finer k-mesh moves PBEsol's barriers by up to 0.033 eV (1.7% of its gap), and the voltage across the film from -1.117 to -1.141 V (by 2%).", "doubts": ["Some of these results are doubtful; see the notes after them."], "the_film's_bulk": {"lattice": "stress-free", "atoms_in_its_cell": 4, "that_cell's_r²SCAN+rVV10_edges_A": [3.181, 3.181, 5.181], "angles_deg": [90.0, 90.0, 120.0], "gaps_eV": {"r²SCAN+rVV10": 2.32, "PBEsol": 1.91, "LDA": 1.96, "RPBE": 2.01, "TASK": 3.0, "HSE06": 3.25}, "the_polar_phase's_r²SCAN+rVV10_polarisation_across_the_film_uC_per_cm2": 133.9, "its_PBEsol_optical_permittivity": 5.9}, "the_electrodes": {"crystal": "rock-salt HfN", "face": "Hf-ended HfN(111)", "r²SCAN+rVV10_bulk_a_b_c_A": [4.513, 4.513, 4.513], "principal_strains_to_fit_the_film_percent": [-0.3, -0.3], "atomic_planes": 7, "atoms_in_its_first_plane": {"Hf": 1}}, "on_switching": {"about": "The downward state is the upward one inverted. Each polarity has its own lowest interfaces, so these include any change in their bonding or registry, which a real electrode may not follow. The effective screening length is ε₀ times the barrier's change over the displacement field's, and is negative where that bonding outweighs the imperfect screening.", "either_electrode": {"electron_barrier_with_the_polarisation_pointing_away_less_towards_it_eV": {"r²SCAN+rVV10": 1.25, "PBEsol": 1.12, "LDA": 1.13, "RPBE": 1.14, "the_methods_agree_in_sign": "yes", "PBEsol_on_a_finer_k-mesh": 1.14}, "r²SCAN+rVV10_effective_screening_length_A": 0.043}}, "polarised_upwards": {"outcome": "It stays polar, with 97% of the bulk's polarisation across its middle.", "between_the_outermost_cation_planes_A": 18.0, "barriers_at_the_bottom_and_top_eV": {"HSE06's edges on r²SCAN+rVV10's line-up": {"for_electrons": [1.71, 0.46], "for_holes": [1.57, 2.81]}, "r²SCAN+rVV10": {"for_electrons": [1.34, 0.09], "for_holes": [1.0, 2.25]}, "PBEsol": {"for_electrons": [0.99, -0.12], "for_holes": [0.94, 2.06]}, "LDA": {"for_electrons": [1.03, -0.09], "for_holes": [0.96, 2.09]}, "RPBE": {"for_electrons": [1.08, -0.06], "for_holes": [0.96, 2.1]}, "PBEsol_on_a_finer_k-mesh": {"for_electrons": [1.03, -0.11], "for_holes": [0.91, 2.05]}}, "upward_field_in_the_film_MV_per_cm": {"r²SCAN+rVV10": -6.9, "PBEsol": -6.2, "LDA": -6.3, "RPBE": -6.3}, "r²SCAN+rVV10_in_the_middle": {"upward_polarisation_of_its_structure_at_no_field_uC_per_cm2": 130.5, "upward_displacement_field_uC_per_cm2": 126.9, "strain_across_the_film_percent": -0.4}, "r²SCAN+rVV10_cation_planes_from_the_bottom": {"height_A": [0.0, 2.61, 5.2, 7.78, 10.36, 12.94, 15.55, 18.0], "cations'_offset_above_their_layer's_anions_A": [2.07, 0.6, 0.62, 0.62, 0.62, 0.62, 0.64, -1.91], "that_offset_in_the_bulk_A": [0.64, 0.64, 0.64, 0.64, 0.64, 0.64, 0.64, 0.64], "states_at_the_Fermi_level_per_eV_and_cation": [0.1, 0.011, 0.0013, 0.00037, 0.00091, 0.0047, 0.056, 0.15], "cations'_mean_Bader_charge_e": [0.62, 1.62, 1.62, 1.62, 1.62, 1.62, 1.36, 0.24]}, "r²SCAN+rVV10_interfaces": {"bottom": {"outermost_cations_to_the_electrode's_first_plane_A": 3.05, "that_plane's_buckling_A": 0.0, "outermost_non-metals'_heights_beyond_those_cations_A": {"N": [2.07]}, "contacts_from_the_film_to_the_electrode": [{"pair": "N–Hf", "per_nm2": 34.2, "shortest_and_mean_A": [2.08, 2.08]}, {"pair": "Ga–Hf", "per_nm2": 34.2, "shortest_and_mean_A": [3.55, 3.56]}], "this_face_has_reacted": "The electrode took 1 of the film's N in each cell, against 1 of its cations in a plane.", "Bader_charge_of_the_electrode's_nearer_half_e_per_nm2": 15.66, "outermost_non-metals'_mean_Bader_charges_e": {"N": -1.65}, "search": "PET-MAD relaxed 192 structures, and DFT tried 4. In J/m² over the chosen one they had 0.49, 0.00, 0.28, 0.62 in r²SCAN+rVV10, roughly, and -0.07, 0.00, 0.03, 0.07 on PET-MAD."}, "top": {"outermost_cations_to_the_electrode's_first_plane_A": 2.94, "that_plane's_buckling_A": 0.0, "outermost_non-metals'_heights_beyond_those_cations_A": {"N": [1.91]}, "contacts_from_the_film_to_the_electrode": [{"pair": "N–Hf", "per_nm2": 34.2, "shortest_and_mean_A": [2.1, 2.11]}, {"pair": "Ga–Hf", "per_nm2": 34.2, "shortest_and_mean_A": [3.46, 3.47]}], "the_film_is_reconstructed_here": "Its outermost cations lie up to 1.8 Å from the bulk's sites.", "this_face_has_reacted": "The electrode took 1 of the film's N in each cell, against 1 of its cations in a plane.", "Bader_charge_of_the_electrode's_nearer_half_e_per_nm2": 14.55, "outermost_non-metals'_mean_Bader_charges_e": {"N": -1.69}, "search": "Of 192 structures relaxed on PET-MAD, no other was distinct and low enough to try in DFT."}}, "r²SCAN+rVV10_structure": {"formula": "Ga8N11Hf4", "cell_A": [[3.181, 0.0, 0.0], [-1.591, 2.755, 0.0], [0.049, 1.91, 32.016]], "atoms_x_y_z_A": "Hf 3.18 0.00 -5.81; N 1.58 0.93 -4.48; Hf 0.00 1.84 -3.05; N 0.00 0.00 -2.07; Ga -1.58 2.75 0.00; N 0.01 0.00 2.01; Ga 1.60 0.92 2.61; N 1.60 0.92 4.58; Ga -1.58 2.75 5.20; N 0.01 0.00 7.16; Ga 1.60 0.92 7.78; N 1.60 0.92 9.75; Ga -1.58 2.75 10.36; N 0.01 0.01 12.32; Ga 1.61 0.92 12.94; N 1.60 0.93 14.91; Ga 0.01 0.01 15.55; Ga 0.02 0.05 18.00; N 0.01 0.07 19.91; Hf 1.60 0.99 20.94; N 0.02 1.90 22.31; Hf 0.02 0.07 23.66; N 1.62 0.99 24.94"}}, "notes_on_the_results": {"doubts": ["In this stack, the bottom face reacted in the search and isn't abrupt, as the electrode took 1 of the film's N in each cell, against 1 of its cations in a plane.", "In this stack, the top face reacted in the search and isn't abrupt, as the electrode took 1 of the film's N in each cell, against 1 of its cations in a plane.", "In this stack, in r²SCAN+rVV10 a band edge at a face is within 0.3 eV of the Fermi level or past it, so carriers may spill into the film and screen it more than they would with the true gap."]}, "run_times": ["r²SCAN+rVV10 relaxation of the film's bulk crystal in VASP (4 atoms): 376 s on 32 vCPUs (AMD EPYC).", "r²SCAN+rVV10, PBEsol, LDA, RPBE, TASK band edges of the film's bulk crystal in VASP (4 atoms): 32 s on 32 vCPUs (AMD EPYC).", "HSE06 band edges of the film's bulk crystal in VASP (4 atoms): 191 s on 32 vCPUs (AMD EPYC).", "r²SCAN+rVV10 Berry phases and PBEsol optical permittivity of the film's bulk crystal in VASP (4 atoms): 230 s on 32 vCPUs (AMD EPYC).", "r²SCAN+rVV10 relaxation of an electrode's bulk crystal in VASP (8 atoms): 1,082 s on 16 vCPUs (AMD EPYC).", "search for an interface's structure with the learned potential PET-MAD, 2 runs (15 atoms): 50 to 75 s each on 32 vCPUs (AMD EPYC, Intel Xeon).", "first relaxation of a capacitor with the learned potential PET-MAD, 5 runs (19 to 23 atoms): 10 to 15 s each on 8 vCPUs (AMD EPYC, Intel Xeon).", "r²SCAN+rVV10 relaxation of a capacitor in VASP, with steps from PET-MAD, 5 runs (19 to 23 atoms): 405 to 823 s each on 32 vCPUs (AMD EPYC).", "r²SCAN+rVV10 single point of a capacitor in VASP, with Bader charges by critic2 (23 atoms): 172 s on 32 vCPUs (AMD EPYC).", "PBEsol, LDA, RPBE single points of a capacitor in VASP (23 atoms): 134 s on 32 vCPUs (Intel Xeon).", "PBEsol single point of a capacitor in VASP (23 atoms): 162 s on 32 vCPUs (Intel Xeon).", "r²SCAN+rVV10 single point of a capacitor with spin in VASP (23 atoms): 361 s on 32 vCPUs (AMD EPYC).", "single points of a capacitor in VASP, with no result: 316 s on 32 vCPUs (AMD EPYC).", "r²SCAN+rVV10 band edges and Berry phase of a crystal that repeats the film's middle in VASP (4 atoms): 55 s on 32 vCPUs (AMD EPYC)."]}